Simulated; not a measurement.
{"material": "amorphous SiO₂/largely crystalline HfO₂ with an oxide layer of 75% Al and 25% Po", "family": "dipole layers between amorphous silica and largely crystalline hafnia", "design": {"dopant": "Po", "codopant": "Al", "share": 75}, "added_cations_1e14_per_cm2": {"Al": 5.44, "Po": 1.81}, "method": "Learned potentials made this structure. NEP89 quenched the two films, and PET-MAD relaxed them, and then, with every mass set to 25 u, melted the middle of the stack at 5000 K, held it at 3200 K for 4.5 ps, cooled it to 1400 K in 9 ps and then to 100 K, and relaxed it. r²SCAN at 500 eV (PAW, Γ point, dipole correction) then relaxed it for up to 12 steps, towards 0.12 eV/Å. Atoms tagged 0 stayed where the potentials put them, and those tagged 2 moved as one body. The undoped stacks' and crystalline oxides' values were calculated beforehand in the DFT code, with the same PAW files. A threshold shift is the vacuum step of a blank, which is the same stack with a layer of HfO₂, less this stack's.", "check_against_measurements": "This method missed its check: for six elements, differences between mean shifts were 0.32 V off, where 0.25 was allowed and predicting no change gives 0.44. That supports a large change's direction, and not its size. The other quantities are unchecked. Measured with Al alone, in other stacks: +40 mV for each 10¹⁴/cm² (Suarez-Segovia et al., IEEE Electron Device Letters), and +0.12 V for 0.56 nm of its oxide (Zheng et al., IEEE Transactions on Electron Devices, 2022). No measured shift was compared for Po.", "limits": "There is no silicon channel, gate metal or fixed charge, and the layer was put at the interface by hand. The potentials have no explicit long-range electrostatics. PET-MAD's energies favour large dipoles more than r²SCAN's do, so it probably exaggerates differences between layers. The slab's free faces can set its gap. The melt's height is fixed by an assumed volume for each oxide, which the added thickness mostly repeats.", "note": "This is one small glass. Its step scatters from glass to glass by 0.6 to 1.2 V, depending on the layer, so only the mean of many is a prediction. A state's shares are as the DFT code divides it among the atoms, and another division would give other shares.", "zero_of_the_shifts": "The blank only adds HfO₂ to HfO₂, which should shift nothing, yet its vacuum step lies 0.26 ± 0.05 V from that of the stack with no layer, for an unknown cause. So the zero of these shifts is unsure by about that much, and those from the blank were mostly more negative than the measured ones.", "threshold_shift_of_all_cells_V": {"mean": -0.368, "standard_error": 0.079, "cells": 126, "mean_from_the_stack_with_no_layer": -0.106}, "r2SCAN": {"vacuum_step_hafnia_less_silica_eV": -0.834, "slab_gap_eV": 3.704, "highest_filled_state_shares": {"Si": 0.0, "O": 0.95, "Hf": 0.05, "Al": 0.0, "Po": 0.0}, "lowest_empty_state_shares": {"Si": 0.01, "O": 0.46, "Hf": 0.14, "Al": 0.01, "Po": 0.38}, "threshold_shift_V": -1.078, "largest_force_left_eV_per_angstrom": 0.049, "dopants": {"Al": {"effective_coordination_number": 4.52, "oxygen_bond_angstrom": 1.814, "share_of_its_oxygens_on_Si": 0.26, "share_of_its_oxygens_on_Hf": 0.7}, "Po": {"effective_coordination_number": 4.03, "oxygen_bond_angstrom": 2.14, "share_of_its_oxygens_on_Si": 0.0, "share_of_its_oxygens_on_Hf": 0.62}}, "Si_O_Si_bridges": 43, "oxygens_on_one_Si": 10, "O_O_bonds": 0}, "structure_from_the_learned_potentials": {"cell_angstrom": [10.5, 10.5, 29.0], "elements": "Si Si O O O O Si Si O Si Si Si O O Si O O O O O Si Si Si O Si Si O O Si Si O Si O O O O O Si Si O O O O O O O O O O O Si O Si O O O Si O O O Si O O O O O O O O Si Si O O O O O O O O Hf Hf O Hf Hf O O Hf O O Hf Hf O O O Hf O O O O O O O Hf O O Hf Hf Hf Hf O O Hf Hf O O O Hf Hf O O O O O O Hf O O Hf Hf O O O O Hf O O Hf O O O Hf O Hf O Al Al O O Al O O O Al O O O O Po O Al O Po O Al O", "tags": "010100010111011111010101011000001110111100011011101101011010000110011010122222112222222112211212121211111112222112212221112122121212211111221111111111111111111111111", "positions_angstrom": [[0.085, 1.847, 6.386], [1.014, 8.111, 9.365], [5.733, 1.923, 9.048], [1.412, 2.705, 11.368], [9.48, 2.924, 5.754], [9.494, 8.159, 6.326], [8.336, 3.964, 6.381], [0.764, 9.217, 12.122], [6.788, 7.422, 6.096], [3.049, 2.69, 11.459], [6.979, 1.6, 10.135], [3.508, 10.414, 12.544], [6.843, 3.628, 5.807], [3.162, 6.793, 11.726], [4.541, 7.587, 11.417], [3.457, 3.458, 12.802], [8.499, 6.798, 12.918], [9.77, 9.892, 12.124], [8.656, 5.58, 6.277], [7.124, 4.636, 12.855], [0.212, 9.227, 6.677], [0.249, 3.839, 11.335], [4.4, 2.756, 8.653], [9.547, 3.582, 12.389], [8.275, 7.118, 6.758], [8.685, 7.158, 9.851], [1.365, 9.039, 10.639], [4.267, 8.167, 5.314], [3.259, 9.254, 6.065], [3.869, 7.798, 8.433], [1.657, 8.867, 5.953], [5.261, 3.991, 6.068], [3.081, 10.002, 20.146], [7.954, 5.91, 10.588], [4.262, 2.195, 16.434], [4.216, 2.88, 5.443], [4.45, 9.076, 12.165], [4.311, 9.875, 19.106], [7.335, 6.055, 12.104], [3.664, 3.242, 10.025], [1.594, 2.156, 5.837], [10.28, 0.24, 6.19], [2.362, 7.375, 8.861], [4.708, 7.871, 9.825], [1.927, 10.085, 12.879], [8.092, 7.309, 8.378], [8.398, 1.514, 9.351], [3.548, 1.109, 11.47], [7.145, 2.78, 11.224], [3.715, 9.208, 7.635], [7.945, 3.26, 12.571], [8.228, 8.494, 10.618], [5.203, 6.975, 5.993], [7.93, 2.176, 13.755], [8.313, 3.641, 7.962], [6.99, 0.099, 15.319], [8.153, 9.658, 11.714], [0.012, 2.103, 7.987], [10.312, 7.082, 9.736], [4.516, 6.73, 7.433], [3.172, 1.799, 6.114], [5.078, 5.465, 5.368], [3.427, 1.845, 7.725], [0.956, 5.29, 11.544], [10.004, 3.734, 9.909], [3.462, 0.288, 5.557], [4.916, 3.97, 7.68], [4.126, 7.876, 14.783], [7.102, 0.233, 11.053], [9.313, 2.744, 8.856], [1.776, 6.337, 12.471], [0.502, 9.185, 8.295], [4.704, 0.863, 18.561], [4.32, 4.323, 21.873], [1.843, 2.568, 23.631], [4.652, 6.073, 23.684], [9.902, 2.566, 23.685], [1.843, 6.07, 23.631], [2.729, 4.091, 17.995], [9.429, 6.008, 18.157], [3.209, 9.57, 22.158], [7.092, 9.572, 23.629], [5.797, 7.819, 23.259], [0.546, 4.315, 23.26], [4.32, 0.821, 21.874], [1.792, 7.821, 21.672], [0.545, 7.817, 23.259], [0.468, 6.092, 19.51], [5.664, 9.199, 19.546], [0.548, 0.816, 23.26], [8.46, 9.569, 22.157], [2.043, 5.696, 13.91], [4.474, 4.963, 15.14], [9.572, 0.818, 21.873], [5.736, 0.997, 16.75], [7.042, 7.816, 21.672], [0.205, 7.817, 17.619], [1.843, 9.568, 23.631], [0.11, 4.147, 17.963], [7.094, 6.072, 23.632], [5.702, 6.126, 19.471], [8.386, 9.319, 19.985], [9.118, 2.636, 18.213], [8.056, 2.749, 19.924], [7.486, 1.907, 17.066], [9.448, 9.335, 18.361], [1.464, 4.188, 19.549], [3.209, 6.072, 22.158], [5.795, 0.819, 23.26], [4.651, 9.569, 23.684], [7.09, 2.568, 23.629], [1.782, 7.66, 19.119], [5.606, 9.329, 14.406], [9.903, 6.067, 23.682], [1.792, 4.32, 21.674], [0.655, 9.459, 19.447], [8.459, 2.566, 22.158], [8.46, 6.067, 22.157], [4.649, 2.573, 23.686], [8.171, 7.684, 17.956], [0.238, 2.46, 19.718], [3.472, 8.762, 18.26], [9.57, 4.315, 21.874], [0.096, 0.641, 15.116], [3.209, 2.572, 22.157], [7.042, 0.819, 21.673], [2.872, 2.488, 19.941], [5.794, 4.321, 23.261], [8.708, 1.332, 15.361], [7.04, 4.321, 21.675], [8.257, 6.026, 20.016], [1.792, 0.822, 21.673], [9.57, 7.818, 21.87], [6.952, 7.74, 19.602], [10.24, 5.732, 16.104], [2.998, 6.067, 19.861], [6.832, 4.358, 19.566], [2.489, 6.828, 17.271], [4.321, 7.821, 21.871], [9.902, 9.567, 23.684], [1.428, 0.869, 19.624], [9.57, 2.973, 16.072], [4.15, 5.59, 18.187], [1.815, 3.425, 15.323], [3.718, 2.53, 18.19], [8.197, 7.911, 14.174], [9.476, 8.409, 15.243], [0.85, 7.703, 12.778], [5.195, 6.507, 15.267], [9.62, 0.68, 17.77], [6.634, 7.484, 14.836], [5.037, 6.921, 16.987], [0.419, 4.071, 16.141], [7.467, 9.26, 13.144], [2.134, 9.323, 16.059], [2.107, 1.31, 17.728], [5.146, 3.733, 18.612], [2.056, 0.901, 15.647], [4.938, 9.674, 16.344], [3.723, 8.296, 16.553], [4.245, 0.299, 13.92], [0.806, 7.498, 15.567], [5.859, 6.83, 12.004], [3.09, 4.275, 14.344], [8.041, 4.523, 17.953]]}, "structure_after_r2SCAN": {"cell_angstrom": [10.5, 10.5, 29.0], "elements": "Si Si O O O O Si Si O Si Si Si O O Si O O O O O Si Si Si O Si Si O O Si Si O Si O O O O O Si Si O O O O O O O O O O O Si O Si O O O Si O O O Si O O O O O O O O Si Si O O O O O O O O Hf Hf O Hf Hf O O Hf O O Hf Hf O O O Hf O O O O O O O Hf O O Hf Hf Hf Hf O O Hf Hf O O O Hf Hf O O O O O O Hf O O Hf Hf O O O O Hf O O Hf O O O Hf O Hf O Al Al O O Al O O O Al O O O O Po O Al O Po O Al O", "tags": "010100010111011111010101011000001110111100011011101101011010000110011010122222112222222112211212121211111112222112212221112122121212211111221111111111111111111111111", "positions_angstrom": [[0.085, 1.847, 6.386], [1.013, 8.119, 9.368], [5.733, 1.923, 9.048], [1.356, 2.788, 11.349], [9.48, 2.924, 5.754], [9.494, 8.159, 6.326], [8.336, 3.964, 6.381], [0.688, 9.291, 12.088], [6.788, 7.422, 6.096], [2.992, 2.773, 11.448], [6.971, 1.637, 10.122], [3.403, 10.492, 12.526], [6.843, 3.628, 5.807], [3.083, 6.857, 11.741], [4.46, 7.654, 11.424], [3.344, 3.552, 12.808], [8.382, 6.862, 12.972], [9.7, 9.966, 12.084], [8.656, 5.58, 6.277], [7.03, 4.694, 12.825], [0.212, 9.227, 6.677], [0.191, 3.916, 11.319], [4.4, 2.756, 8.653], [9.481, 3.677, 12.367], [8.275, 7.118, 6.758], [8.656, 7.204, 9.864], [1.347, 9.071, 10.634], [4.267, 8.167, 5.314], [3.259, 9.254, 6.065], [3.869, 7.798, 8.433], [1.657, 8.867, 5.953], [5.261, 3.991, 6.068], [2.848, 10.22, 20.086], [7.914, 5.975, 10.62], [4.029, 2.379, 16.369], [4.216, 2.88, 5.443], [4.329, 9.154, 12.136], [4.077, 10.073, 19.05], [7.25, 6.127, 12.112], [3.659, 3.282, 10.017], [1.594, 2.156, 5.837], [10.28, 0.24, 6.19], [2.362, 7.375, 8.861], [4.678, 7.9, 9.835], [1.82, 10.182, 12.859], [8.092, 7.309, 8.378], [8.407, 1.518, 9.368], [3.465, 1.19, 11.462], [7.134, 2.854, 11.165], [3.715, 9.208, 7.635], [7.882, 3.341, 12.532], [8.175, 8.544, 10.615], [5.203, 6.975, 5.993], [7.833, 2.25, 13.704], [8.313, 3.641, 7.962], [6.812, 0.252, 15.302], [8.082, 9.712, 11.71], [0.012, 2.103, 7.987], [10.288, 7.124, 9.764], [4.516, 6.73, 7.433], [3.172, 1.799, 6.114], [5.078, 5.465, 5.368], [3.427, 1.845, 7.725], [0.89, 5.366, 11.55], [9.979, 3.781, 9.882], [3.462, 0.288, 5.557], [4.916, 3.97, 7.68], [3.965, 8.02, 14.765], [7.044, 0.287, 11.05], [9.313, 2.744, 8.856], [1.685, 6.428, 12.479], [0.502, 9.185, 8.295], [4.473, 1.054, 18.49], [4.063, 4.531, 21.82], [1.586, 2.775, 23.577], [4.395, 6.28, 23.631], [9.645, 2.773, 23.632], [1.587, 6.278, 23.578], [2.493, 4.281, 17.941], [9.194, 6.196, 18.087], [2.952, 9.777, 22.104], [6.835, 9.779, 23.576], [5.54, 8.026, 23.206], [0.289, 4.523, 23.207], [4.063, 1.028, 21.82], [1.535, 8.028, 21.619], [0.288, 8.024, 23.206], [0.226, 6.29, 19.441], [5.422, 9.385, 19.495], [0.291, 1.024, 23.207], [8.203, 9.776, 22.104], [1.921, 5.825, 13.936], [4.32, 5.099, 15.128], [9.315, 1.025, 21.819], [5.518, 1.196, 16.685], [6.786, 8.024, 21.619], [0.007, 8.02, 17.584], [1.586, 9.776, 23.577], [-0.122, 4.33, 17.915], [6.837, 6.279, 23.579], [5.462, 6.318, 19.439], [8.143, 9.512, 19.926], [8.88, 2.828, 18.178], [7.81, 2.949, 19.877], [7.26, 2.077, 17.044], [9.225, 9.524, 18.322], [1.227, 4.387, 19.5], [2.952, 6.28, 22.105], [5.538, 1.026, 23.207], [4.394, 9.776, 23.631], [6.833, 2.776, 23.576], [1.547, 7.863, 19.098], [5.479, 9.452, 14.418], [9.646, 6.274, 23.629], [1.535, 4.527, 21.621], [0.415, 9.662, 19.423], [8.202, 2.774, 22.105], [8.203, 6.275, 22.104], [4.392, 2.78, 23.632], [7.953, 7.881, 17.896], [0.003, 2.655, 19.671], [3.235, 8.943, 18.221], [9.313, 4.522, 21.82], [-0.071, 0.804, 15.09], [2.953, 2.779, 22.104], [6.785, 1.026, 21.62], [2.632, 2.684, 19.88], [5.538, 4.528, 23.208], [8.543, 1.46, 15.366], [6.783, 4.528, 21.621], [8.022, 6.228, 19.95], [1.535, 1.029, 21.62], [9.314, 8.025, 21.817], [6.72, 7.933, 19.548], [10.051, 5.905, 16.042], [2.747, 6.251, 19.82], [6.597, 4.556, 19.522], [2.279, 7.007, 17.229], [4.064, 8.028, 21.818], [9.645, 9.774, 23.631], [1.194, 1.07, 19.58], [9.353, 3.139, 16.032], [3.919, 5.777, 18.161], [1.603, 3.557, 15.282], [3.48, 2.72, 18.138], [8.054, 8.002, 14.191], [9.338, 8.563, 15.205], [0.749, 7.786, 12.762], [5.02, 6.648, 15.262], [9.393, 0.857, 17.691], [6.481, 7.602, 14.852], [4.833, 7.095, 16.968], [0.203, 4.235, 16.094], [7.372, 9.339, 13.135], [1.957, 9.483, 15.99], [1.882, 1.49, 17.668], [4.91, 3.917, 18.572], [1.866, 1.069, 15.599], [4.761, 9.831, 16.331], [3.524, 8.468, 16.52], [4.125, 0.403, 13.902], [0.651, 7.659, 15.558], [5.778, 6.907, 12.018], [2.94, 4.382, 14.347], [7.809, 4.709, 17.905]]}, "run_times": ["melt and quench of 2 cells with the learned potential PET-MAD, 64 runs (165 atoms): 3,810 to 7,407 s each on 4 vCPUs (AMD EPYC).", "r²SCAN relaxation, 127 runs (165 atoms): 298 to 1,766 s each on 16 vCPUs (AMD EPYC, Intel Xeon).", "HSE06 single point, 4 runs (165 atoms): 636 to 881 s each on 16 vCPUs (AMD EPYC, Intel Xeon)."]}